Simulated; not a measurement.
{"formula": "Y3AlO6", "space_group": "R-3", "property": "orbital make-up of the electronic states", "method": {"name": "r²SCAN, with Löwdin's projections of the states", "program": "our DFT code", "known_error": "In our tests on 61 crystals, our DFT code and VASP agreed within 0.05 eV on a centre and 1 point on a share nine times in ten, but another choice of orbitals often changes a share by 10 to 60% of itself, and typically moves a centre by 0.1 eV, or by 0.3 for an early metal's d and 0.7 for a metal's p."}, "notes": ["Our DFT code projects the states on free atoms' orbitals, made orthogonal by Löwdin's method, and our own script averages over energy, so counts and shares are approximate.", "A shell's centre is the mean energy of the middle 80% of its filled states, over all its element's atoms, and its marks are the means around their 10% and 90% points. Its count includes its share of the bonds, so a formally empty shell has one too.", "What a shell has below the lowest energy that is counted, as in the 2s bands of N, O and F, is left out, so its count can be short.", "Energies are from the valence-band top, and states are counted down to −12 eV. A shell may have gaps between its marks, so its centre is a mean and needn't be a level. Weight in a distant band can pull a mark far out, and the centre too.", "The shares of the highest filled and the lowest empty state are means over any states that are degenerate with them. Those within 0.3 eV can differ, since a flatter band nearby can outweigh that state.", "The rest of the states lies in shells that aren't named, such as most elements' outer s, or in no orbital, as between the atoms. Most metals' empty p shells aren't projected on, so their neighbours' counts and shares take in part of that weight.", "The d shell of Y is wide enough to take in part of the neighbours' states, so its weight in the filled states can be too high.", "The remaining notes are on the crystal's structure and ground state.", "The gap in r²SCAN is typically 20 to 30% too narrow, by our tests."], "values": {"filled_shells": {"Y 4d": {"electrons_per_atom": 1.2, "centre_eV": -2.15, "lower_mark_eV": -3.6, "upper_mark_eV": -0.8}, "Al 3p": {"electrons_per_atom": 0.7, "centre_eV": -3.13, "lower_mark_eV": -3.5, "upper_mark_eV": -2.2}, "O 2p": {"electrons_per_atom": 5.0, "centre_eV": -1.65, "lower_mark_eV": -3.5, "upper_mark_eV": -0.4}}, "shares_within_0.3_eV_of_the_valence_band_top_percent": {"O 2p": 94, "Y 4d": 3, "the rest": 3}, "shares_within_0.3_eV_of_the_conduction_band_bottom_percent": {"Y 4d": 80, "O 2p": 10, "Al 3p": 1, "the rest": 9}, "shares_of_the_highest_filled_state_percent": {"O 2p": 96, "Y 4d": 1, "the rest": 3}, "shares_of_the_lowest_empty_state_percent": {"Y 4d": 79, "O 2p": 12, "the rest": 9}}, "structure": {"cell": {"a": 9.245, "c": 10.576}, "sites": [["Y", "18f", 0.042, 0.2681, 0.2023], ["Al", "3a", 0, 0, 0], ["Al", "3b", 0, 0, 0.5], ["O", "18f", 0.0273, 0.1809, 0.8911], ["O", "18f", 0.0284, 0.1955, 0.4033]], "relaxed_in": "r²SCAN", "starting_structure": "a calculated one from the Materials Project"}, "ground_state": {"method": "r²SCAN", "program": "our DFT code", "energy_above_hull_meV_per_atom": 59, "magnetic_order": "none"}, "notes_on_the_results": {"notes": ["The remaining notes are on the crystal's structure and ground state.", "Another structure of this formula, one from the Materials Project in space group Cmc2_1, lies 43 meV per atom below the crystal."]}, "run_times": {"this_property": ["Our DFT code, r²SCAN single point with density of states (20 atoms, 4×4×4 k-mesh, 9×9×9 k-mesh for the density of states): 18 s on 16 vCPUs (AMD EPYC)."]}}